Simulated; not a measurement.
{"formula": "P4S5", "space_group": "P2_1", "property": "relaxed structure and formation energy", "method": {"name": "r²SCAN+rVV10", "program": "dft", "known_error": "On crystals of molecules or chains in our tests, it missed measured formation enthalpies by 0.07 eV per atom and volumes by 3% on average. Its competing phases and elements may have used any of our builds. Put on one zero, their energies agreed within 0.13 meV per atom in nine of ten, but about one magnetic run in fifty ended in another state."}, "notes": ["A learned potential took the relaxation's first steps, and DFT finished it. No distortion of lower symmetry was looked for, except any that an order of spins or orbitals brings, so the crystal may be unstable against one.", "The hull is built from a list of measured and predicted phases of these elements, in the same method. Most of those were relaxed by a learned potential and then loosely by DFT, which in a few left the potential's cell as it was.", "The cohesive energy is relative to free atoms, and not to free molecules.", "A label such as P1 counts that element's sites, in the structure's order.", "Another structure of this formula may hold other molecules, as an isomer does, and then isn't a form of the same compound.", "In a crystal of molecules, the gap in r²SCAN+rVV10 was typically 35 to 45% narrower than by G₀W₀ in our tests."], "structure": {"cell": {"a": 6.353, "b": 10.89, "c": 6.65, "beta": 111.35}, "sites": [["P", "2a", 0.0244, 0, 0.4504], ["P", "2a", 0.0423, 0.8927, 0.0006], ["P", "2a", 0.1827, 0.262, 0.9022], ["P", "2a", 0.2563, 0.5184, 0.0784], ["S", "2a", 0.1304, 0.3246, 0.5843], ["S", "2a", 0.2221, 0.6074, 0.7878], ["S", "2a", 0.2561, 0.9684, 0.2877], ["S", "2a", 0.3522, 0.6398, 0.3081], ["S", "2a", 0.4659, 0.3639, 0.127]], "relaxed_in": "r²SCAN+rVV10", "before_relaxation": {"source": "a calculated one from the Materials Project", "space_group": "P2_1", "cell": {"a": 6.554, "b": 11.162, "c": 6.901, "beta": 111.72}, "sites": [["P", "2a", 0.0209, 0, 0.446], ["P", "2a", 0.0386, 0.897, 0.0139], ["P", "2a", 0.1817, 0.2704, 0.896], ["P", "2a", 0.2503, 0.5208, 0.0645], ["S", "2a", 0.1288, 0.3295, 0.5889], ["S", "2a", 0.2131, 0.6074, 0.7832], ["S", "2a", 0.2467, 0.9677, 0.2928], ["S", "2a", 0.3422, 0.6369, 0.2882], ["S", "2a", 0.4554, 0.3714, 0.1087]]}}, "values": {"formation_energy_eV_per_atom": -0.191, "energy_above_hull_meV_per_atom": 8, "cohesive_energy_eV_per_atom": 3.48, "band_gap_eV": 2.5, "gap_is_direct": false, "least_direct_gap_eV": 2.56, "density_g_per_cm3": 2.2, "volume_Å3_per_atom": 23.8, "magnetic_order": "none", "dimensions_of_bonding": 0, "is_polar": true, "nearest_neighbours_Å": {"P–S": 1.94}, "neighbours": {"P1": "3 S (1 at 2.12, 1 at 2.13 and 1 at 2.15 Å)", "P2": "1 S at 2.07 Å and 2 P at 2.24 and 2.27 Å", "P3": "2 S at 2.13 and 2.18 Å and 1 P at 2.27 Å", "P4": "3 S (1 at 1.94 and 2 at 2.10 Å) and 1 P at 2.24 Å", "S1, S2, S3 and S5": "2 P at 2.07 to 2.18 Å (89 to 107° apart)", "S4": "1 P at 1.94 Å"}, "lowest_mixture_of_other_formulas": [{"formula": "PS", "space_group": "P2_1/c", "share_of_atoms": 0.593, "formation_energy_eV_per_atom": -0.182, "structure_is_by_analogy": true}, {"formula": "P4S7", "space_group": "P2_1/c", "share_of_atoms": 0.407, "formation_energy_eV_per_atom": -0.223, "structure_is_from": "the Materials Project"}], "energy_above_that_mixture_meV_per_atom": 8}, "measured": ["Measured: density 2.15 g/cm³.", "Measured: density 2.17 g/cm³ (α).", "Measured: formation enthalpy -72.8 kcal/mol (298 K).", "Measured on P4S5 (P21/m): volume 23.20 Å³/atom (diffraction)."], "notes_on_the_results": {"notes": ["Through its 1 to 3 S, each P shares corners with 1 to 3 P (P–S–P 89 to 107°).", "The strongest bonds, judged by their lengths, form separate P₄S₅ groups, and the shortest contact between those is S–S at 3.35 Å.", "The formation energy is relative to black P (measured enthalpies usually start from red P or else from white P, which lies higher) and orthorhombic S₈.", "The PS in the mixture lies 24 meV per atom below a measured form, which is in space group C2/c (COD 2106562).", "Another structure of this formula, one built by analogy in space group Pna2_1, lies 1 meV per atom above the crystal, which counts as a tie, and has nearly the same volume.", "No moments survive from a start with parallel spins.", "The band gap is indirect, from a point near k = (0.5, 0, −0.17) to a point near k = (0.16, 0.01, −0.02). The least direct gap lies at a point near k = (0.14, 0.05, 0.01). Here k is in the reciprocal axes of the conventional cell."]}, "run_times": {"relaxation_and_ground_state": ["The learned potential PET-MAD, first guess at the structure, which DFT may not use (18 atoms): 11 s on 4 vCPUs (Intel Xeon).", "r²SCAN+rVV10 single point (18 atoms, 18 k-points, spin-polarised): 16 s on 4 vCPUs (Intel Xeon 6975P-C).", "r²SCAN+rVV10 relaxation (18 atoms, 18 k-points, 11 steps): 47 s on 4 vCPUs (Intel Xeon).", "r²SCAN+rVV10 relaxation (18 atoms, 90 k-points, 2 steps): 8 s on 16 vCPUs (AMD EPYC).", "r²SCAN+rVV10 single point with band energies (18 atoms, 24 k-points, bands at 88 k-points): 11 s on 16 vCPUs (AMD EPYC).", "r²SCAN+rVV10 single point with band energies, 2 runs (18 atoms, 24 k-points): 36 s (bands at 38 k-points) and 37 s (bands at 40 k-points) on 4 vCPUs (Intel Xeon).", "Together these used 15 vCPU-minutes."]}}